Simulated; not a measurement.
{"formula": "Y2PdZn5", "space_group": "Cmcm", "property": "optical response and colour of a metal", "method": {"name": "r²SCAN", "program": "dft", "known_error": "In our tests on 21 metals, its reflectance near 633 nm missed the measured one by 4 percentage points in the median, but by 19 to 28 in copper, TiN and AuAl₂, and in an earlier test by 38 in VN."}, "notes": ["The spectrum is that of independent particles, without local fields or spin–orbit coupling. The free electrons' damping isn't calculated, but taken as 0.1 eV. The transitions between bands are smeared by 0.1 eV, and their lifetimes, which would smooth peaks and dips, are left out.", "A reflectance is a flat surface's at normal incidence, and the colour is that of its mirror reflection in daylight. They and ε are means over polarisations. The film is free-standing and has that mean ε, and the sunlight is AM1.5G. The sphere is far smaller than the wavelength, and a value for a range is a mean over photon energy.", "The lowest plasmon is taken as the first energy at which ε₁ rises through zero with an ε₂ under 2, or under 5 if that zero is sharp. The strongest peak of energy loss can lie far higher. Over 8 eV ε₁ often grazes zero, so the plasmon can be many eV wide, and another zero could have counted. Its energy hasn't been tested against measurement."], "values": {"unscreened_plasma_energy_of_free_electrons_eV": 3.85, "least_unscreened_plasma_energy_over_polarisations_eV": 2.63, "polarisation_of_plasmon_and_onset": "along a", "lowest_plasmon_eV": 12.74, "interband_onset_eV": null, "reflectance_percent": {"450 nm": 50, "550 nm": 69, "633 nm": 75, "650 nm": 75}, "permittivity_at_633_nm": {"ε1": -15, "ε2": 13}, "interband_ε2": {"0.5 eV": 99, "0.75 eV": 81, "1 eV": 56, "1.25 eV": 43, "1.5 eV": 27, "2 eV": 12, "3 eV": 7.1, "5 eV": 7.0}, "plasmonic_quality_−ε1/ε2_at_633_nm": 1.2, "colour_CIELAB": {"L*": 86, "a*": -1, "b*": 16, "C*": 16}, "sunlight_absorbed_by_an_opaque_piece_percent": 30, "daylight_through_a_10_nm_film_percent": 35, "width_of_hyperbolic_range_eV": 0.0, "absorption_of_a_small_sphere_in_water_um2_per_um3": {"400 to 700 nm": 26, "700 to 1350 nm": 3.2}, "mean_interband_ε2_from_800_to_2500_nm": 58}, "structure": {"cell": {"a": 4.156, "b": 15.981, "c": 8.905}, "sites": [["Y", "4a", 0, 0, 0], ["Y", "4c", 0, 0.1902, 0.25], ["Pd", "4c", 0, 0.5518, 0.25], ["Zn", "4c", 0, 0.3943, 0.25], ["Zn", "8f", 0, 0.1909, 0.6087], ["Zn", "8f", 0, 0.3507, 0.5202]], "relaxed_in": "r²SCAN", "starting_structure": "a calculated one from the Alexandria database"}, "ground_state": {"method": "r²SCAN", "program": "dft", "energy_above_hull_meV_per_atom": 40, "magnetic_order": "none"}, "notes_on_the_results": {"notes": ["The free electrons' plasma energy is 3.85 eV (5.0 along a, 2.6 along b and 3.6 along c). The plasmon is given for light polarised along a, where the crystal conducts best. That polarisation's ε₁ first rises through zero at 3.21 eV, but with an ε₂ of 8.0 that is too damped to count as a plasmon. The lowest zero that is sharp, or has little loss, is the plasmon at 12.74 eV.", "Up to 8 eV, the mean ε₂ of the transitions between bands has a local peak of 10 at 4.1 eV. For light polarised along a, the ε₂ of the transitions between bands is already over 1 at 0.3 eV, the lowest energy that is looked at, so no onset is given. A clear window, in which it stays under 1 just above the plasmon, is looked for only where the plasmon lies under 5 eV.", "Between 0.5 and 5 eV, a small sphere of it in water absorbs with its most prominent peak at 2.99 eV, where its cross-section for each volume is 45 μm² per μm³ and ε is −2.5 + 5.4i for the polarisation that absorbs most. By 5 eV that cross-section has risen further, to 75. The sphere's plasmon needs ε₁ near −3.5 and a small ε₂.", "From 3.21 eV to 3.95 eV, ε₁ is negative for one polarisation and positive for another, and that is the widest of several such stretches. But to count as hyperbolic it has to be larger in size than ε₂ in both, and no such range is 0.05 eV wide. Within that stretch it comes nearest at 3.54 eV, where ε is 1.1 + 9.2i along a, 1.2 + 7.5i along b and −1.3 + 8.0i along c."]}, "run_times": {"this_property": ["r²SCAN single point with independent-particle optics (16 atoms, 270 k-points, 219 bands, k·p interpolation between the k-points): 2.0 min on 16 vCPUs (Intel Xeon)."]}}